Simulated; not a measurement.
{"formula": "Sr2CaAs2", "space_group": "Ibam", "property": "spin–orbit splittings at the band edges", "method": {"name": "r²SCAN with spin–orbit coupling", "program": "dft", "known_error": "In our tests on 11 semiconductors with no atom heavier than tellurium, r²SCAN's split-off energies were typically 5% under the measured ones (in Carrier and Wei, arXiv:cond-mat/0403409), while its gaps are usually too narrow, and its spin splittings have had only one test against measurement (Sakano et al., arXiv:1205.3005)."}, "notes": ["The bands, and so the gap, were made self-consistent with spin–orbit coupling, with no atom moved.", "The crystal has an inversion, which with time reversal keeps every level twofold, so no band's spins are split.", "Coordinates of k are in the reciprocal axes of the conventional cell.", "The remaining notes are on the crystal's structure and ground state.", "The gap in r²SCAN+rVV10 is typically 20 to 30% too narrow, by our tests."], "caution": "The crystal's structure or ground state is in some doubt; see the notes after the results.", "values": {"r²SCAN_gap_without_the_coupling_eV": 1.53, "r²SCAN_gap_with_the_coupling_eV": 1.49, "valence_top_at": "zone-boundary point k = (0, 1, 0)", "conduction_bottom_at": "Γ", "valence_spin_splitting_meV": 0, "valence_spin_splitting_coefficient_α_eV_Å": 0, "conduction_spin_splitting_meV": 0, "conduction_spin_splitting_coefficient_α_eV_Å": 0}, "structure": {"cell": {"a": 7.843, "b": 12.168, "c": 6.66}, "sites": [["Sr", "8j", 0.1412, 0.3538, 0], ["Ca", "4a", 0, 0, 0.25], ["As", "8j", 0.2485, 0.1109, 0]], "relaxed_in": "r²SCAN+rVV10", "starting_structure": "a calculated one from the Alexandria database"}, "ground_state": {"method": "r²SCAN+rVV10", "program": "dft", "energy_above_hull_meV_per_atom": 56, "magnetic_order": "none"}, "notes_on_the_results": {"notes": ["Without the coupling, neither edge is a threefold level that lies clear of the other bands, so no split-off energy is given.", "The remaining notes are on the crystal's structure and ground state.", "Learned potentials relaxed some other structures of this formula and put them higher, and DFT didn't calculate them, so one may still be lower."]}, "run_times": {"this_property": ["r²SCAN single point, 2 runs (10 atoms): 11 s (32 k-points) and 16 s (135 k-points) on 4 vCPUs (AMD EPYC).", "r²SCAN single point with band energies, 2 runs (10 atoms, 32 k-points): 15 s (bands at 14 k-points) and 26 s (bands at 58 k-points) on 4 vCPUs (AMD EPYC).", "r²SCAN+SOC single point with band energies (10 atoms, 32 k-points, with a search for the band edges over many further k-points): 13 s on 16 vCPUs (AMD EPYC).", "Together these used 8.0 vCPU-minutes."]}}